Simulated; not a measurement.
{"defect": "interstitial H", "place": "4.2 Å into the amorphous SiO₂ from interface 1, amorphous La₂O₃ under amorphous SiO₂", "stack": "amorphous La₂O₃ on amorphous SiO₂", "series": ["interstitial H in a stack of amorphous La₂O₃ on amorphous SiO₂, by its depth at interface 1, amorphous La₂O₃ under amorphous SiO₂"], "model": "The clean cell has 195 atoms and is 11.0 × 11.0 Å in the plane. It repeats 13 Å of amorphous La₂O₃ and 13 Å of amorphous SiO₂, with no vacuum. The periodic stack has 13 Å of amorphous La₂O₃ and 13 Å of amorphous SiO₂, with two abrupt interfaces and no hydrogen. Both glasses were melted and quenched together, with walls to keep their cations from mixing, on the learned potential NEP89, and then annealed on the learned potential PET-MAD, while a restraint kept the layers from polarising along the normal. This one was chosen from 8 that r²SCAN relaxed, by their energies, gaps, built-in fields and odd coordinations. r²SCAN aged it by keeping whichever of 280 local disturbances lowered it, and relaxed its atoms and its period at a fixed area. It is one model of many possible local structures.", "method": "Plane-wave PAW DFT in our DFT code, with waves that fade out about a cutoff of 510 eV and end at 561, the one k-point (¼, ¼, ¼) and 0.01 eV of Gaussian smearing. The meta-GGA r²SCAN and the screened hybrid HSE06 each relaxed all the atoms, at a fixed lattice. The learned potential PET-MAD, which knows no charge, relaxed 68 starts near this site and proposed 20 forms. Rough neutral single points, and then the relaxed states' orbitals, suggested which charges could be stable with the Fermi level between about -1.6 and 5.5 eV on HSE06's scale below. No charge past ±4 was tried, nor past ±2 in a cell that differs from the clean one only by an O atom or an added H. r²SCAN relaxed the likeliest forms, and some that were built by rule, with the charge +1, 0 or −1. In each charge that it held, it also relaxed any new form among the lowest two that another learned potential found from those forms and 32 or more distortions. That search had two rounds, whose starts and forms are counted together, repeats included. The second had more and other distortions, and handed up to twice as many forms to r²SCAN. HSE06 relaxed the lowest of them and further starts, with the charge +1, 0 or −1. Each charge's lowest state was then solved again, in every functional, with a free spin and a search for lower electronic states. A charge counts only if it stays at the defect. Its periodic images are removed by this study's own solution of Komsa and Pasquarello's model, with a Gaussian charge and a fitted dipole between layers of calculated permittivity, lined up at the far atoms. As a check, HSE06 relaxed each state again in a cell of twice the area, without that search. A layer's band edges are calculated apart, in the same functional on a k-mesh, and lined up by the potential at its inner atoms. They are the bulk material's, and lack a thin layer's confinement, though a monolayer's are those of the lone sheet. A crystal's have r²SCAN's shift from spin–orbit coupling, which nothing else has, and a glass's lie in the tails of its bands. No energy has vibrations or temperature.", "known_errors": "Against 10 measured levels of dangling bonds at Si and SiC under SiO₂, HSE06 was 0.58 eV off on average (28% of the gap). That failed our check, as it did no better between like cases than predicting no change. On Si its +1/0 levels were on average 0.31 eV too low (28%), and its 0/−1 levels 0.13 eV too high (12%). On SiC those of a C adatom over a second-layer C, which may not be the measured centre, were 2.01 eV too high (62%). Against 46 measured levels of main-group defects in bulk crystals, placed in the middle of such stacks' channels, HSE06 gave a value for 43, and was 0.13 eV off on average (7% of the gap). That missed our marks, but beat predicting no change between like cases. Against 24 measured levels of transition metals placed likewise, HSE06 was 0.18 eV off on average (13% of the gap). That passed our check. Against 9 measured levels in insulators, which are less surely assigned, HSE06 gave a value for 7, and was 0.54 eV off on average (8% of the insulator's calculated gap), mostly too low. That missed our marks, but beat predicting no change between like cases. Against 36 measured valence offsets at insulators, HSE06 was 0.73 eV off on average (36% of their size), mostly too low. That missed our marks, but beat predicting no change between like cases. HSE06's isotropic hyperfine couplings were a median of 22% from 9 measured ones. That missed our marks, but beat predicting no change between like cases. A 4×4 k-mesh moved r²SCAN's formation energies of seven defects by up to 0.03 eV (about 1%) in a stack on Si that is 12 Å wide, and a Si vacancy's by 0.18 eV (about 5%) in one of 11 Å. The search for forms had one round unless the method says two, and it can miss a lower one, above all in a glass. After one round, a harder search put some charge over 0.1 eV lower in r²SCAN in 18 of 70 random defects, by 0.55 eV on average (19% of those formation energies) and up to 1.3. After two, a third round did so in 8 of 50 others, by 0.47 eV on average (23% of those formation energies) and up to 1.0. A state with fewer than two unpaired electrons had our DFT code's light search for lower electronic states, and its standard one lowered none of 180 such states. In 139 defects, VASP's r²SCAN levels on the same structures differed by 0.02 eV on average (0.8% of the first layer's HSE06 gap).", "notes": ["In charge 0 the atoms ended in different forms in HSE06 and r²SCAN, so part of their difference is one of structure.", "A cell of twice the area moves HSE06's energy of charge +1 by +0.18 eV, so the values aren't converged to better than that.", "The defect may have further levels in its own layer's wider gap, since a charge whose orbital lies in the bands of amorphous La₂O₃ can't be kept on it here.", "In charge +1 it lies 5.8 Å into the amorphous SiO₂ from interface 1, amorphous La₂O₃ under amorphous SiO₂.", "In charge −1 it lies 5.5 Å into the amorphous SiO₂ from interface 2, amorphous La₂O₃ over amorphous SiO₂."], "conventions": "Edges, levels and orbitals count from each functional's own valence edge of amorphous La₂O₃, where that layer comes nearest to the defect. A formation energy has the Fermi level there, and exchanges atoms with H₂ molecules. Atoms keep their numbers in the clean stack. The near atoms' places count from the defect's centre, with z across the layers. Each is at its periodic image nearest that, so a bond may cross the cell's edge. An IAO charge is an atom's charge in our DFT code's intrinsic atomic orbitals. A distortion includes any shift of whole layers against each other, which so small a cell can exaggerate.", "band_edges_eV": {"HSE06": {"amorphous La₂O₃": {"valence": 0.0, "conduction": 4.72}, "amorphous SiO₂": {"valence": -2.01, "conduction": 5.46}}, "HISS": {"amorphous La₂O₃": {"valence": 0.0, "conduction": 5.35}, "amorphous SiO₂": {"valence": -2.29, "conduction": 6.25}}, "TASK": {"amorphous La₂O₃": {"valence": 0.0, "conduction": 4.85}, "amorphous SiO₂": {"valence": -2.08, "conduction": 6.42}}, "r²SCAN": {"amorphous La₂O₃": {"valence": 0.0, "conduction": 3.73}, "amorphous SiO₂": {"valence": -1.84, "conduction": 4.52}}}, "lowest held charges as the Fermi level rises through the gap of amorphous La₂O₃": {"HSE06": ["+1", "−1"], "HISS": ["+1", "−1"], "TASK": ["+1", "−1"], "r²SCAN": ["+1", "−1"]}, "charge_transition_levels": [{"charges": "+1/0", "eV": {"HSE06": 4.38, "HISS": 4.86, "TASK": 3.53, "r²SCAN": 3.64}, "against amorphous La₂O₃": {"in the gap": ["HSE06", "HISS", "TASK", "r²SCAN"]}, "in_HSE06": {"both_charges_can_be_the_lowest": false, "mass_weighted_distortion_angstrom_root_u": 13.8, "note": "The two charges differ in their bonds, so the distortion and any relaxation energy include that rebonding, which may have a barrier.", "from the edges of amorphous La₂O₃, eV": {"over_valence": 4.38, "under_conduction": 0.34}, "from the edges of amorphous SiO₂, eV": {"over_valence": 6.39, "under_conduction": 1.08}, "eV in a cell of twice the area": 4.2}}, {"charges": "+1/−1", "eV": {"HSE06": 3.19, "HISS": 3.69, "TASK": 2.63, "r²SCAN": 2.43}, "against amorphous La₂O₃": {"in the gap": ["HSE06", "HISS", "TASK", "r²SCAN"]}, "in_HSE06": {"both_charges_can_be_the_lowest": true, "mass_weighted_distortion_angstrom_root_u": 18.5, "note": "The two charges differ in their bonds, so the distortion and any relaxation energy include that rebonding, which may have a barrier.", "from the edges of amorphous La₂O₃, eV": {"over_valence": 3.19, "under_conduction": 1.54}, "from the edges of amorphous SiO₂, eV": {"over_valence": 5.2, "under_conduction": 2.28}, "eV in a cell of twice the area": 3.15}}, {"charges": "0/−1", "eV": {"HSE06": 1.99, "HISS": 2.52, "TASK": 1.72, "r²SCAN": 1.23}, "against amorphous La₂O₃": {"in the gap": ["HSE06", "HISS", "TASK", "r²SCAN"]}, "in_HSE06": {"both_charges_can_be_the_lowest": false, "mass_weighted_distortion_angstrom_root_u": 10.9, "note": "The two charges differ in their bonds, so the distortion and any relaxation energy include that rebonding, which may have a barrier.", "from the edges of amorphous La₂O₃, eV": {"over_valence": 1.99, "under_conduction": 2.74}, "from the edges of amorphous SiO₂, eV": {"over_valence": 4.0, "under_conduction": 3.47}, "eV in a cell of twice the area": 2.09}}], "U = E(q+1) + E(q−1) − 2E(q), in eV, by q": {"0": {"HSE06": -2.4, "HISS": -2.34, "TASK": -1.82, "r²SCAN": -2.41}}, "charge_states": [{"charge": "+1", "formation_energy_eV": {"HSE06": -2.12, "HISS": -2.6, "r²SCAN": -1.36}, "in_HSE06": {"net_spin_moment_mu_B": 0, "atoms": [{"atom": "H196", "bonds_angstrom": {"O90": 0.956}, "iao_charge": 0.43}, {"atom": "O90", "bonds_angstrom": {"H196": 0.956, "Si97": 1.611}, "bond_angles_degrees": [120.4], "iao_charge": -0.85, "iao_charge_in_the_clean_stack": -0.92}, {"atom": "Si113", "bonds_angstrom": {"O80": 1.602, "O162": 1.611, "O145": 1.616, "O151": 1.678}, "bond_angles_degrees": [102.1, 106.3, 108.1, 109.1, 110.3, 120.1], "iao_charge": 1.82, "iao_charge_in_the_clean_stack": 1.84}], "new_bonds_angstrom": {"La20–O73": 2.78, "O90–H196": 0.96, "Si113–O151": 1.68}, "broken_bonds_angstrom": {"O90–Si113": 3.23}, "largest_move_of_a_host_atom_angstrom": {"within 5 Å": 1.38, "beyond": 0.46}, "included_correction_for_periodic_images_eV": -0.1, "near_atoms_angstrom": {"O148": [2.98, -1.13, 0.19], "O161": [-2.74, 0.45, -1.71], "O172": [1.76, -1.61, -2.24], "O192": [-1.03, 0.7, 3.1], "Si124": [3.07, -1.1, -1.43], "O175": [-2.24, 2.77, -0.46], "O135": [-0.18, 3.74, 0.96], "O46": [3.37, 0.42, -1.86], "H196": [-2.53, -2.51, 1.52], "O183": [1.87, 2.7, -2.11], "O140": [-0.54, 2.18, -3.23], "Si101": [-3.34, 1.87, -1.23], "Si119": [-2.47, 1.42, 2.89], "O44": [-3.54, 0.61, 1.96], "Si116": [-1.79, 3.6, 0.85], "O80": [-2.95, -2.18, -2.02], "Si120": [-3.05, -0.74, -2.77], "O90": [-2.42, -3.33, 1.04], "O162": [-2.05, -4.6, -1.71], "Si97": [-1.9, -4.66, 1.8], "Si113": [-3.36, -3.73, -2.02], "O145": [-4.69, -3.92, -1.13], "O151": [-3.93, -4.06, -3.57]}}, "change of HSE06's formation energy in a cell of twice the area, eV": 0.18, "higher_forms_without_the_electronic_search": {"r²SCAN": [{"eV_higher": 1.08, "net_spin_moment_mu_B": 0, "new_bonds_angstrom": {"O90–H196": 0.97}}, {"eV_higher": 1.24, "net_spin_moment_mu_B": 0, "new_bonds_angstrom": {"O179–H196": 0.97}}, {"eV_higher": 1.4, "net_spin_moment_mu_B": 0, "new_bonds_angstrom": {"O149–H196": 0.98}}]}}, {"charge": "0", "formation_energy_eV": {"HSE06": 2.26, "HISS": 2.26, "r²SCAN": 2.28}, "in_HSE06": {"net_spin_moment_mu_B": 1, "atoms": [{"atom": "H196", "bonds_angstrom": {}, "iao_charge": 0.01}], "largest_move_of_a_host_atom_angstrom": {"within 5 Å": 0.0, "beyond": 0.01}, "hirshfeld_spins": {"H196": 0.91}, "hyperfine_couplings_MHz": [{"atom": "H196", "isotope": "H-1", "isotropic": 1451.6, "principal_values": [1451.2, 1451.5, 1452.2]}, {"atom": "O148", "isotope": "O-17", "isotropic": -2.6, "principal_values": [-3.8, -2.0, -2.0]}, {"atom": "O192", "isotope": "O-17", "isotropic": -2.1, "principal_values": [-3.3, -1.5, -1.5]}, {"atom": "La15", "isotope": "La-139", "isotropic": -0.5, "principal_values": [-0.7, -0.7, -0.1]}], "localised_orbitals": [{"eV": -1.41, "spin": "up", "filling": 1.0, "share_on_the_near_atoms": 0.64, "largest_shares": {"H196": 0.6}}], "included_correction_for_periodic_images_eV": 0.0, "near_atoms_angstrom": {"H196": [0.0, 0.0, 0.0], "O148": [3.03, -1.2, 0.21], "O161": [-2.72, 0.61, -1.78], "O192": [-1.01, 0.68, 3.1], "O172": [1.89, -1.73, -2.22], "O80": [-2.64, -1.95, -1.44], "Si124": [3.17, -1.18, -1.41], "O175": [-2.25, 2.85, -0.47], "O183": [1.79, 2.55, -1.97], "O140": [-0.56, 2.16, -3.18], "O46": [3.44, 0.35, -1.8], "O135": [-0.15, 3.79, 0.97], "Si120": [-2.94, -0.81, -2.56], "Si119": [-2.45, 1.39, 2.87], "O44": [-3.54, 0.62, 1.94], "Si101": [-3.36, 1.98, -1.25], "Si116": [-1.76, 3.61, 0.87]}}, "change of HSE06's formation energy in a cell of twice the area, eV": 0.0, "higher_forms_without_the_electronic_search": {"r²SCAN": [{"eV_higher": 0.67, "net_spin_moment_mu_B": 1, "new_bonds_angstrom": {"O179–H196": 0.96}, "broken_bonds_angstrom": {"Si103–O179": 3.44}}]}}, {"charge": "−1", "formation_energy_eV": {"HSE06": 4.25, "HISS": 4.78, "r²SCAN": 3.51}, "in_HSE06": {"net_spin_moment_mu_B": 0, "atoms": [{"atom": "H196", "bonds_angstrom": {"Si109": 1.472}, "iao_charge": -0.2}], "new_bonds_angstrom": {"Si109–H196": 1.47}, "largest_move_of_a_host_atom_angstrom": {"within 5 Å": 0.57, "beyond": 0.38}, "localised_orbitals": [{"eV": 0.49, "spin": "both", "filling": 1.0, "share_on_the_near_atoms": 0.94, "largest_shares": {"H196": 0.36, "O173": 0.25, "O149": 0.2, "Si109": 0.05}}], "included_correction_for_periodic_images_eV": 0.13, "near_atoms_angstrom": {"O148": [3.0, -1.27, 0.18], "O161": [-2.71, 0.61, -1.84], "O192": [-0.99, 0.69, 3.12], "O172": [1.92, -1.76, -2.27], "O80": [-2.56, -1.95, -1.48], "O183": [1.74, 2.44, -1.97], "O175": [-2.34, 2.81, -0.42], "Si124": [3.19, -1.24, -1.42], "O135": [-0.16, 3.7, 0.95], "O140": [-0.59, 2.13, -3.23], "O46": [3.47, 0.29, -1.84], "Si120": [-2.92, -0.82, -2.59], "O44": [-3.47, 0.49, 1.96], "Si119": [-2.45, 1.34, 2.89], "Si116": [-1.78, 3.57, 0.9], "Si101": [-3.43, 1.9, -1.19], "H196": [1.64, -3.82, 3.33], "Si109": [3.0, -3.26, 3.38]}}, "change of HSE06's formation energy in a cell of twice the area, eV": 0.11, "higher_forms_without_the_electronic_search": {"r²SCAN": [{"eV_higher": 0.31, "net_spin_moment_mu_B": 0, "new_bonds_angstrom": {"La7–O80": 2.72, "La17–O89": 2.65, "Si113–H196": 1.48}, "broken_bonds_angstrom": {"La24–O62": 3.19}}, {"eV_higher": 0.44, "net_spin_moment_mu_B": 0, "new_bonds_angstrom": {"Si111–H196": 1.5}}, {"eV_higher": 0.6, "net_spin_moment_mu_B": 0, "new_bonds_angstrom": {"Si123–H196": 1.51}}, {"eV_higher": 0.95, "net_spin_moment_mu_B": 0, "new_bonds_angstrom": {"La9–O143": 3.06, "Si103–H196": 1.5}}, {"eV_higher": 1.41, "net_spin_moment_mu_B": 0, "new_bonds_angstrom": {"Si103–H196": 1.5}}]}}], "agreement_of_the_functionals": {"formation_energies_of_one_sign": "3 of 3"}, "run_times": ["r²SCAN relaxation in our DFT code, 27 runs (195 to 196 atoms): 94 to 1,575 s each on 16 vCPUs (AMD EPYC, AMD EPYC 9755, Intel Xeon, Intel Xeon Platinum 8488C).", "search of the defect's forms with the learned potential PET-MAD, 2 runs (196 atoms): 324 to 340 s each on 16 vCPUs (AMD EPYC, Intel Xeon).", "r²SCAN single point with a search for lower states in our DFT code, 4 runs (195 to 196 atoms): 114 to 222 s each on 16 vCPUs (AMD EPYC, Intel Xeon).", "r²SCAN rough single points on the proposed forms in our DFT code, 6 runs (196 atoms): 107 to 444 s each on 16 vCPUs (AMD EPYC, Intel Xeon).", "relaxations with a learned potential, and not DFT, 6 runs (196 atoms): 6 to 19 s each on one shared H100.", "HSE06 relaxation in our DFT code, 5 runs (195 to 196 atoms): 438 to 4,848 s each on 16 vCPUs (AMD EPYC, Intel Xeon).", "HSE06 single point with a search for lower states in our DFT code (195 atoms): 28 s on one H200.", "HSE06 single point with a search for lower states in our DFT code, 4 runs (196 atoms): 546 to 2,064 s each on 32 vCPUs (AMD EPYC).", "HISS single point with a search for lower states in our DFT code, 3 runs (196 atoms): 632 to 1,027 s each on 32 vCPUs (AMD EPYC, AMD EPYC 9755, Intel Xeon).", "HISS single point with a search for lower states in our DFT code (195 atoms): 43 s on one H200.", "TASK single point with a search for lower states in our DFT code, 4 runs (195 to 196 atoms): 116 to 349 s each on 16 vCPUs (AMD EPYC, Intel Xeon).", "HSE06 relaxation in our DFT code, 4 runs (390 to 391 atoms): 36 to 91 s each on one H100."]}